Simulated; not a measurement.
{"material": "amorphous Lu₀.₆Hf₀.₄O₁.₂₄N₀.₃₁ on Ge₇Sn", "family": "amorphous insulators on silicon, germanium and other cubic channels", "design": {"channel": "Ge7Sn", "host": "Lu", "guest": "Hf", "share": 0.4, "nitrogen": 0.2}, "what": "one cell of amorphous Lu₀.₆Hf₀.₄O₁.₂₄N₀.₃₁", "formula": "Hf16Lu24N12O50", "method": "Quenched from the melt with the learned potential PET-MAD, which also gave the vibrations, and relaxed with its cell in r²SCAN (our DFT code). The gap with vibrations is from one snapshot, so its difference from the gap at rest is noisy. A gap is at Γ. It passes over one filled level for every 20 anions, and up to as many empty ones that are spread over fewer than ten atoms. The optical permittivity is from r²SCAN in VASP.", "check_against_measurements": {"summary": "This method failed its check, against internal photoemission from one group on 12 channels and photoemission from seven groups on silicon. Between channels, a change in the insulator's conduction edge over the channel's valence edge was 0.68 eV off (root mean square), where 0.5 was allowed and predicting no change gives 0.70. A change of insulator was 0.69 eV off for electrons, against 0.64, and 0.87 for holes, against 0.92. Without silica, both were about twice as far off as predicting no change. Against internal photoemission, the conduction edges of insulators other than silica lay 0.5 eV too low on silicon, on average, and 0.5 eV too high on germanium. Barriers for holes were 0.7 eV too high on average, and Al₂O₃'s and HfO₂'s on silicon 0.9 to 2.3 eV too high. Nine of the alloy channels weren't compared, SiGe among them. The channel's gap, which the barrier for electrons subtracts, is unchecked, as are the density, the permittivity and the bonds.", "properties": {}}, "caveats": ["By our own rule, a cell is partly crystallised if its cations' strongest Bragg peak is over half a perfect crystal's. Glassy ones have 0.15 to 0.4 of it, and some lie between.", "The hybrid's gaps of these glasses can miss those of real films by about 2 eV either way. Silica's is 9.9 eV against a measured 8.9 (Afanas'ev and Stesmans, 2000)."], "quench_ps": 14.4, "partly_crystallised": false, "density_g_cm3": 9.322, "optical_permittivity_zz": 4.264, "gap_ev": {"r2scan": 3.37, "hse06": 4.225, "dielectric_dependent_pbe0": 4.824, "dielectric_dependent_pbe0_with_vibrations": 4.586}, "cations": {"Hf": {"anions_around": 5.75, "median_bond_angstrom": 2.083}, "Lu": {"anions_around": 6.083, "median_bond_angstrom": 2.249}}, "largest_force_left_ev_angstrom": 0.035, "structure_from_learned_potential": {"lattice_angstrom": [[11.245, 0.0, 0.0], [0.0, 11.245, 0.0], [0.0, 0.0, 11.245]], "sites_fractional": [["O", 0.2047, 0.3642, 0.7764], ["O", 0.7529, 0.0881, 0.4672], ["Lu", 0.1929, 0.2885, 0.4019], ["O", 0.8702, 0.2714, 0.2586], ["Lu", 0.6121, 0.7344, 0.5663], ["Lu", 0.3576, 0.2714, 0.6999], ["N", 0.93, 0.426, 0.7387], ["Lu", 0.7548, 0.2956, 0.0962], ["O", 0.7018, 0.4731, 0.2032], ["N", 0.0182, 0.1613, 0.7574], ["Hf", 0.6383, 0.2297, 0.8433], ["O", 0.511, 0.0618, 0.3948], ["Lu", 0.2566, 0.4963, 0.9275], ["O", 0.5233, 0.0986, 0.9178], ["N", 0.5504, 0.3168, 0.0825], ["Hf", 0.4661, 0.5375, 0.7279], ["Hf", 0.7133, 0.7579, 0.8615], ["Lu", 0.1061, 0.5129, 0.6881], ["N", 0.2897, 0.1287, 0.8605], ["Hf", 0.5802, 0.6875, 0.263], ["O", 0.6201, 0.8283, 0.3956], ["Lu", 0.7706, 0.9872, 0.6369], ["Lu", 0.1591, 0.0378, 0.109], ["Hf", 0.9724, 0.7761, 0.6646], ["O", 0.763, 0.7255, 0.2325], ["O", 0.4861, 0.3535, 0.8314], ["O", 0.5126, 0.5924, 0.1291], ["O", 0.2796, 0.8696, 0.9509], ["N", 0.7851, 0.8903, 0.9662], ["N", 0.7478, 0.1724, 0.7111], ["Lu", 0.5846, 0.483, 0.9858], ["N", 0.9667, 0.6282, 0.545], ["O", 0.9868, 0.2103, 0.5071], ["Hf", 0.9373, 0.1164, 0.3426], ["N", 0.2289, 0.6843, 0.4486], ["O", 0.2389, 0.6435, 0.0395], ["O", 0.7257, 0.3738, 0.9017], ["O", 0.1183, 0.4136, 0.2835], ["O", 0.2206, 0.9059, 0.2272], ["N", 0.9071, 0.4253, 0.0567], ["Lu", 0.0507, 0.3223, 0.1406], ["Lu", 0.9176, 0.0433, 0.9012], ["Hf", 0.9005, 0.2656, 0.6623], ["Hf", 0.6356, 0.9836, 0.0136], ["O", 0.4442, 0.6646, 0.5964], ["O", 0.4402, 0.5778, 0.9051], ["O", 0.3751, 0.9107, 0.6917], ["Lu", 0.1091, 0.7452, 0.9518], ["O", 0.037, 0.1649, 0.0098], ["Lu", 0.0871, 0.5648, 0.3905], ["Lu", 0.6331, 0.2306, 0.5323], ["O", 0.7253, 0.6077, 0.4718], ["O", 0.2872, 0.5756, 0.7312], ["O", 0.0476, 0.9997, 0.4193], ["O", 0.3234, 0.9256, 0.4238], ["O", 0.0779, 0.546, 0.8891], ["O", 0.3439, 0.0909, 0.1458], ["O", 0.7744, 0.3642, 0.5538], ["Lu", 0.5113, 0.403, 0.255], ["Hf", 0.1562, 0.8473, 0.3906], ["O", 0.6265, 0.3087, 0.3647], ["O", 0.5048, 0.1578, 0.6558], ["O", 0.5095, 0.5721, 0.3683], ["Hf", 0.3931, 0.9654, 0.8587], ["O", 0.7474, 0.1404, 0.9733], ["O", 0.735, 0.611, 0.9799], ["Lu", 0.0902, 0.0608, 0.6001], ["O", 0.2561, 0.1605, 0.5599], ["Hf", 0.8611, 0.7129, 0.4071], ["Lu", 0.4048, 0.7311, 0.0333], ["O", 0.9068, 0.548, 0.3117], ["Lu", 0.355, 0.5266, 0.4694], ["O", 0.4468, 0.4122, 0.6022], ["O", 0.6354, 0.6036, 0.7248], ["O", 0.5787, 0.9951, 0.1824], ["O", 0.9291, 0.9452, 0.7264], ["Lu", 0.8934, 0.8518, 0.1304], ["O", 0.1717, 0.4384, 0.5199], ["N", 0.8656, 0.6792, 0.7823], ["Hf", 0.6757, 0.9878, 0.3352], ["O", 0.0108, 0.7619, 0.3151], ["Lu", 0.3958, 0.2218, 0.0191], ["O", 0.451, 0.8015, 0.211], ["O", 0.0327, 0.9222, 0.0167], ["O", 0.9548, 0.6825, 0.0545], ["O", 0.8368, 0.8386, 0.5296], ["O", 0.0929, 0.1626, 0.2519], ["Lu", 0.8058, 0.5412, 0.6383], ["Hf", 0.9018, 0.5187, 0.8941], ["Lu", 0.2706, 0.7539, 0.6356], ["Hf", 0.3988, 0.965, 0.2634], ["O", 0.3554, 0.3665, 0.3558], ["Hf", 0.1407, 0.2262, 0.8719], ["O", 0.1182, 0.7312, 0.7572], ["O", 0.6617, 0.8532, 0.7061], ["N", 0.8348, 0.9989, 0.2478], ["O", 0.2231, 0.3292, 0.0232], ["Lu", 0.4, 0.0366, 0.5496], ["Hf", 0.8449, 0.5719, 0.1437], ["O", 0.1267, 0.8721, 0.5793], ["Lu", 0.786, 0.4078, 0.3685], ["N", 0.535, 0.8542, 0.9338]]}, "structure_after_r2scan": {"lattice_angstrom": [[11.253, 0.147, 0.175], [0.147, 11.237, -0.043], [0.175, -0.043, 11.307]], "sites_fractional": [["O", 0.2043, 0.3638, 0.7743], ["O", 0.7228, 0.0871, 0.4808], ["Lu", 0.2009, 0.2858, 0.4004], ["O", 0.8773, 0.2702, 0.2569], ["Lu", 0.6109, 0.741, 0.572], ["Lu", 0.3596, 0.2652, 0.6999], ["N", 0.9323, 0.4287, 0.7363], ["Lu", 0.7634, 0.2982, 0.0974], ["O", 0.7064, 0.469, 0.2033], ["N", 0.0177, 0.1623, 0.7585], ["Hf", 0.6423, 0.2362, 0.8571], ["O", 0.4945, 0.0656, 0.381], ["Lu", 0.2552, 0.4968, 0.9224], ["O", 0.5237, 0.1003, 0.9132], ["N", 0.553, 0.3158, 0.0777], ["Hf", 0.4719, 0.5329, 0.7275], ["Hf", 0.7126, 0.7581, 0.8644], ["Lu", 0.1065, 0.5152, 0.6863], ["N", 0.2924, 0.133, 0.8562], ["Hf", 0.5769, 0.6915, 0.2666], ["O", 0.6113, 0.8337, 0.4017], ["Lu", 0.7603, 0.9927, 0.6426], ["Lu", 0.1681, 0.0228, 0.0912], ["Hf", 0.9706, 0.7795, 0.663], ["O", 0.7596, 0.7267, 0.2346], ["O", 0.4893, 0.3525, 0.8295], ["O", 0.5184, 0.6001, 0.1277], ["O", 0.2746, 0.8832, 0.9545], ["N", 0.7804, 0.892, 0.9667], ["N", 0.7433, 0.1821, 0.7168], ["Lu", 0.586, 0.4885, 0.9868], ["N", 0.9652, 0.6303, 0.5439], ["O", 0.9748, 0.2017, 0.5079], ["Hf", 0.9465, 0.1141, 0.3395], ["N", 0.2318, 0.6781, 0.4505], ["O", 0.2365, 0.6486, 0.0311], ["O", 0.7339, 0.3784, 0.9068], ["O", 0.1189, 0.407, 0.2864], ["O", 0.2202, 0.9053, 0.2246], ["N", 0.9139, 0.4253, 0.0562], ["Lu", 0.055, 0.3175, 0.1422], ["Lu", 0.9176, 0.0447, 0.9015], ["Hf", 0.8982, 0.267, 0.6663], ["Hf", 0.6289, 0.9863, 0.0135], ["O", 0.4491, 0.6582, 0.5954], ["O", 0.4403, 0.5785, 0.9036], ["O", 0.376, 0.9054, 0.6913], ["Lu", 0.1021, 0.7431, 0.9472], ["O", 0.0403, 0.1611, 0.0086], ["Lu", 0.0888, 0.5642, 0.3913], ["Lu", 0.6245, 0.2496, 0.545], ["O", 0.7248, 0.6133, 0.4747], ["O", 0.2922, 0.5692, 0.7268], ["O", 0.0514, 0.9958, 0.418], ["O", 0.3221, 0.9187, 0.4204], ["O", 0.0757, 0.5478, 0.8869], ["O", 0.3471, 0.0869, 0.1333], ["O", 0.7772, 0.3703, 0.5554], ["Lu", 0.5187, 0.3995, 0.2561], ["Hf", 0.1595, 0.8432, 0.3877], ["O", 0.6318, 0.308, 0.368], ["O", 0.5005, 0.1453, 0.6473], ["O", 0.5087, 0.5686, 0.3636], ["Hf", 0.3948, 0.9665, 0.8558], ["O", 0.7497, 0.1403, 0.9777], ["O", 0.7384, 0.612, 0.982], ["Lu", 0.0866, 0.0591, 0.5976], ["O", 0.2537, 0.1576, 0.5598], ["Hf", 0.861, 0.7168, 0.4084], ["Lu", 0.4019, 0.7334, 0.036], ["O", 0.9077, 0.5487, 0.3115], ["Lu", 0.3594, 0.5222, 0.474], ["O", 0.4633, 0.4017, 0.6013], ["O", 0.6364, 0.6052, 0.7294], ["O", 0.5817, 0.9876, 0.1833], ["O", 0.9247, 0.9505, 0.7234], ["Lu", 0.8838, 0.8557, 0.1289], ["O", 0.1757, 0.4345, 0.519], ["N", 0.8665, 0.6823, 0.7831], ["Hf", 0.669, 0.9933, 0.3411], ["O", 0.0158, 0.7565, 0.3204], ["Lu", 0.3948, 0.225, 0.0168], ["O", 0.4473, 0.8017, 0.2125], ["O", 0.0259, 0.9202, 0.0133], ["O", 0.9551, 0.6854, 0.0607], ["O", 0.8322, 0.8415, 0.533], ["O", 0.0988, 0.1554, 0.2471], ["Lu", 0.8081, 0.5455, 0.6373], ["Hf", 0.8995, 0.5173, 0.8933], ["Lu", 0.2718, 0.7523, 0.6331], ["Hf", 0.3968, 0.9676, 0.2598], ["O", 0.3609, 0.3634, 0.356], ["Hf", 0.1389, 0.228, 0.8699], ["O", 0.1165, 0.728, 0.7521], ["O", 0.6577, 0.8564, 0.7137], ["N", 0.8353, 0.9981, 0.2596], ["O", 0.2223, 0.3322, 0.0197], ["Lu", 0.3981, 0.0302, 0.5439], ["Hf", 0.8478, 0.5725, 0.1459], ["O", 0.1265, 0.8701, 0.5785], ["Lu", 0.7901, 0.4067, 0.3691], ["N", 0.5307, 0.8557, 0.9391]]}, "run_times": ["r²SCAN and HSE06 on the channel's crystal in our DFT code (8 atoms): 55 s on 16 vCPUs (Intel Xeon).", "melt, quench and vibrations of the glass with PET-MAD, 6 runs (102 atoms): 1,607 to 2,399 s each on 4 vCPUs (AMD EPYC).", "r²SCAN relaxation of the glass in our DFT code, 6 runs (102 atoms): 269 to 1,054 s each on 16 vCPUs (AMD EPYC).", "levels of the glass in our DFT code, once with HSE06 and twice with dielectric-dependent PBE0, 6 runs (102 atoms): 591 to 1,248 s each on 16 vCPUs (AMD EPYC, Intel Xeon).", "melt and quench of the insulator on the channel with PET-MAD, 10 runs (235 atoms): 944 to 1,644 s each on 16 vCPUs (AMD EPYC).", "r²SCAN relaxation of the stack in our DFT code, 10 runs (235 atoms): 434 to 1,047 s each on 16 vCPUs (AMD EPYC, Intel Xeon)."]}